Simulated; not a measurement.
{"material": "amorphous ZrSiO₄", "defect": "Sb in place of Si", "method": "These results are calculated by density functional theory, in the hybrid HSE06 unless a key names another functional. The film is modelled by 6 periodic cells, with no surface, which were chosen from 8 for a low energy, a wide gap and few dangling bonds. First the learned potential PET-MAD-S 1.6 quenched them from the melt at about 70 K/ps, with springs to keep hot anions from pairing. r²SCAN then aged each by keeping whichever of over 100 local disturbances lowered it, and r²SCAN+rVV10 relaxed it to zero stress. Plain r²SCAN then relaxed its atoms once more. Each site is a random Si atom of a cell. The film only relaxes about the defect, and isn't melted or annealed with it, so an impurity that was there during growth may be bonded otherwise. Our plane-wave PAW DFT code relaxed each charge at fixed volume and spin, first in r²SCAN (500 eV) from distorted starts and from the neighbouring charges' structures, and then in HSE06 (450 eV) from the best of those, at Γ. Spin–orbit coupling and zero-point motion are left out. Charged cells have Kumagai and Oba's correction, and vertical levels that of Gake et al., both in our own code, with the film's dielectric constants from perturbation theory in r²SCAN, at Γ in one to three of its cells.", "known_error": "In our tests, mostly on vacancies, H and main-group guests in oxides and nitrides, a site's thermodynamic level in HSE06 moved by 0.05 eV in VASP at the same structures (root mean square), by 0.2 in a cell four times as large, and by 0.2 with 60% more starts, which moved a mean of six sites by 0.1. Most hardly moved, and a few by 1 eV or more. Those starts moved HSE06's vertical levels by 0.4 eV, and formation energies in both HSE06 and r²SCAN by 0.2, apart from two sites in Si₃N₄. Where we compared them, HSE06's gaps of such cells lay from about 1.5 eV under measured ones (SiO₂ and AlN) to about 1 over (Nb₂O₅), so whether a level near an edge is in a real film's gap isn't settled.", "check_against_measurements": "In HSE06, eleven vertical levels in amorphous oxides were 0.9 eV from measured absorption, photoemission and detrapping energies (root mean square), which misses our bar of 0.6, though an absorption also has the attraction that these leave out. The error in a change was 1.2 eV, against 2.1 for predicting none. HSE06's thermodynamic levels in two silicate glasses failed against redox potentials in melts: under 80% of pairs were in order, and changes were worse than predicting none. A melt compensates each charge and these cells don't, and the errors follow the defect's charge, by about 1 eV for each unit.", "definitions": "A level is the Fermi level at which two relaxed charges are equal in energy, whatever barrier lies between them. A vertical level keeps the atoms of its first charge, and has no attraction between electron and hole. Each method's edges are its own highest filled and lowest empty levels of the same cell with nothing added. They can be tail states, and they and the film's own traps can lie on the miscoordinated atoms that a fast quench leaves. U is the level at which a charge gains an electron less that at which it loses one. It is given only at sites where every carrier is on or beside the defect, and the spin on the Sb changes in both steps with no bond between anions made or broken, so its mean needn't be the difference of the mean levels. A carrier counts as spread if under about half of it lies in a sphere of 15 atoms' volume. So small a cell can't hold a shallow, hydrogen-like state. A state with no unpaired electron is spin-restricted. Each method has its own state of each charge, which is the lowest that it found, except that one with a spread carrier has to be 0.7 eV lower to count, and one with a carrier trapped elsewhere 0.5 eV. Charges that weren't tried can be lower, as the film itself can trap further carriers. A bond is any contact within 0.45 Å of the covalent radii's sum that no third atom bridges at over 80°. Formation energies have the Fermi level at the method's own valence edge, and exchange atoms with rhombohedral Sb and Si. They leave out what the glass itself gained, where undoing the defect shows a gain. If the Sb held all the change, its formal valence would be the charge plus 4. An atom's spin or share is that in its Voronoi cell.", "charges_tried": ["+1", "0", "−1"], "site": "5 of 6", "place_angstrom": [11.12, 9.65, 0.08], "bonds_of_the_Si_that_was_there_in_r2scan": "O at 1.61, O at 1.63, O at 1.63, O at 1.63 Å", "the_host_cells_atoms_by_number_of_bonds_in_r2scan": {"O": {"2": 34, "3": 36, "4": 2}, "Si": {"4": 16, "5": 2}, "Zr": {"5": 5, "6": 8, "7": 3, "8": 2}}, "structure_before_relaxing_made_from_the_r2scan_host": {"lattice_angstrom": [[11.803, -0.205, 0.02], [-0.202, 11.29, 0.054], [0.018, 0.055, 11.088]], "positions_angstrom": {"O1": [4.84, 5.66, 4.87], "O2": [3.04, 10.7, 7.77], "O3": [6.92, 8.67, 2.44], "O4": [7.75, 3.06, 1.81], "O5": [8.9, 2.7, 4.24], "O6": [6.62, 10.91, 5.34], "O7": [11.42, 4.5, 10.16], "O8": [1.6, 6.0, 0.35], "O9": [10.36, 0.57, 4.8], "O10": [9.71, 6.46, 0.41], "O11": [6.8, 9.79, 11.01], "O12": [1.65, 3.48, 7.23], "O13": [2.8, 0.0, 2.19], "O14": [5.56, 0.78, 7.35], "O15": [2.53, 6.04, 6.78], "O16": [4.6, 2.65, 2.06], "O17": [0.1, 8.46, 0.09], "O18": [9.66, 9.51, 0.78], "O19": [3.45, 1.85, 8.62], "O20": [-0.08, 5.3, 6.83], "O21": [6.94, 4.26, 6.98], "O22": [9.38, 7.53, 2.69], "O23": [0.31, 4.27, 1.89], "O24": [11.56, 6.36, 2.24], "O25": [3.39, 4.48, 8.83], "O26": [10.3, 9.24, 7.21], "O27": [2.0, 6.81, 2.85], "O28": [7.68, 6.57, 7.93], "O29": [9.44, 4.84, 2.73], "O30": [5.14, 10.77, 2.9], "O31": [6.4, 9.01, 8.49], "O32": [1.45, 2.07, 1.13], "O33": [4.17, 3.37, 6.58], "O34": [1.29, 8.64, 7.42], "O35": [7.67, 7.07, 4.68], "O36": [1.55, 6.72, 8.95], "O37": [10.91, 10.2, 9.64], "O38": [3.96, 11.21, 5.28], "O39": [0.97, 7.35, 5.25], "O40": [2.26, 9.11, 3.93], "O41": [5.67, 1.91, 4.82], "O42": [4.54, 7.78, 3.48], "O43": [0.74, 11.01, 5.52], "O44": [7.66, 1.37, 10.82], "O45": [4.85, 11.05, 9.63], "O46": [0.52, 0.98, 3.12], "O47": [11.47, 2.11, 9.38], "O48": [3.8, 9.2, 0.56], "O49": [2.64, 4.49, 2.29], "O50": [7.05, 4.51, 3.92], "O51": [8.62, 11.03, 8.54], "O52": [10.36, 7.45, 4.99], "O53": [7.32, 6.33, 1.58], "O54": [0.27, 10.95, 0.82], "O55": [6.78, 4.69, 9.61], "O56": [3.39, 8.17, 6.28], "O57": [9.96, 2.01, 0.9], "O58": [9.12, 4.36, 8.5], "O59": [11.32, 9.68, 3.53], "O60": [10.05, 2.44, 6.69], "O61": [8.86, 8.61, 9.33], "O62": [8.16, 0.5, 2.21], "O63": [6.96, 7.34, 10.33], "O64": [5.2, 5.21, 2.16], "O65": [3.73, 7.69, 8.8], "O66": [4.67, 6.9, 11.0], "O67": [8.72, 9.48, 4.32], "O68": [11.48, 2.94, 4.62], "O69": [10.67, 6.86, 8.58], "O70": [4.23, 4.42, 11.19], "O71": [2.75, 2.14, 4.15], "O72": [1.81, 4.79, 4.79], "Si73": [9.73, 9.84, 8.59], "Si74": [7.65, 4.94, 8.26], "Si75": [3.2, 3.25, 7.83], "Si76": [4.25, 0.46, 8.34], "Si77": [2.5, 7.51, 7.68], "Si78": [9.95, 6.15, 1.97], "Si79": [5.6, 0.52, 5.74], "Si80": [1.34, 0.57, 1.73], "Si81": [8.29, 3.77, 3.19], "Si82": [4.1, 4.13, 1.69], "Si83": [11.67, -0.24, 4.31], "Si84": [10.16, 2.16, 5.12], "Si85": [7.5, 7.87, 8.85], "Si86": [8.97, 7.92, 4.28], "Si87": [8.39, 1.69, 1.14], "Si88": [1.3, 5.62, 1.9], "Si89": [1.41, 4.88, 6.36], "Zr90": [2.38, 10.02, 6.02], "Zr91": [6.99, 11.2, 9.65], "Zr92": [3.08, 6.81, 4.72], "Zr93": [0.36, 8.09, 3.58], "Zr94": [11.3, 7.53, 6.87], "Zr95": [6.24, 6.6, 3.38], "Zr96": [5.0, 8.76, 10.14], "Zr97": [8.11, 8.26, 0.83], "Zr98": [10.86, 3.55, 8.13], "Zr99": [7.22, 10.44, 3.47], "Zr100": [1.23, 3.14, 3.44], "Zr101": [3.76, 9.4, 2.48], "Zr102": [5.73, 3.96, 5.52], "Zr103": [11.62, 2.78, 11.2], "Zr104": [4.21, 1.22, 3.32], "Zr105": [3.13, 5.95, 10.06], "Zr106": [11.59, 6.54, 10.23], "Zr107": [6.14, 5.48, 0.19], "Sb108": [11.12, 9.65, 0.08]}}, "gap_in_hse06_ev": 5.63, "gap_in_r2scan_ev": 4.43, "levels": [{"charges": "+1/0", "above_valence_edge_in_hse06_ev": 3.21, "below_conduction_edge_in_hse06_ev": 2.42, "above_valence_edge_in_r2scan_ev": 2.26}, {"charges": "0/−1", "above_valence_edge_in_hse06_ev": 2.15, "below_conduction_edge_in_hse06_ev": 3.48, "above_valence_edge_in_r2scan_ev": 1.33}, {"charges": "+1/−1", "above_valence_edge_in_hse06_ev": 2.68, "below_conduction_edge_in_hse06_ev": 2.95, "above_valence_edge_in_r2scan_ev": 1.8}], "vertical_levels": [{"from_charge": "+1", "to_charge": "0", "above_valence_edge_in_hse06_ev": 5.2, "below_conduction_edge_in_hse06_ev": 0.43}, {"from_charge": "0", "to_charge": "+1", "above_valence_edge_in_hse06_ev": 0.97, "below_conduction_edge_in_hse06_ev": 4.66}, {"from_charge": "0", "to_charge": "−1", "above_valence_edge_in_hse06_ev": 4.27, "below_conduction_edge_in_hse06_ev": 1.36}, {"from_charge": "−1", "to_charge": "0", "above_valence_edge_in_hse06_ev": 0.33, "below_conduction_edge_in_hse06_ev": 5.3}], "u_by_charge_in_hse06_ev": {"0": -1.06}, "gained_by_the_glass_itself_in_hse06_ev": 0.02, "states_in_hse06": [{"charge": "+1", "unpaired_electrons": 0, "lowest_of_the_charges_tried_at_fermi_levels": "below 2.68 eV", "formation_energy_in_r2scan_ev": 3.92, "correction_included_in_hse06_ev": 0.33, "bonds_of_the_added_Sb": "O at 1.83, O at 1.85, O at 1.86, O at 1.86 Å", "unpaired_electrons_tried_in_either_method": [0], "starts": {"HSE06": 1, "r²SCAN": 8}, "largest_force_ev_per_angstrom": 0.021, "relaxed_positions_of_atoms_that_moved_over_0.15_angstrom": {"O10": [9.84, 6.36, 0.42], "O11": [6.67, 9.66, 10.97], "O17": [0.23, 8.39, 0.02], "O18": [9.39, 9.66, 0.74], "O21": [6.93, 4.12, 7.04], "O26": [10.15, 9.2, 7.0], "O28": [7.71, 6.41, 7.97], "O31": [6.24, 8.65, 8.59], "O32": [1.54, 2.19, 1.17], "O37": [10.81, 10.32, 9.27], "O43": [0.68, 10.88, 5.43], "O48": [3.75, 9.06, 0.65], "O51": [8.41, 11.01, 8.4], "O54": [0.41, 11.22, 0.61], "O55": [6.84, 4.54, 9.68], "O58": [9.16, 4.2, 8.49], "O59": [11.36, 9.7, 3.31], "O60": [10.14, 2.3, 6.68], "O61": [8.79, 8.64, 9.16], "O63": [7.34, 7.1, 10.42], "O65": [3.53, 7.79, 8.83], "O66": [4.86, 6.92, 10.71], "Si73": [9.53, 9.84, 8.32], "Si74": [7.67, 4.79, 8.31], "Si80": [1.46, 0.67, 1.72], "Si85": [7.5, 7.69, 8.9], "Zr96": [4.76, 8.89, 10.03], "Zr97": [7.94, 8.19, 0.93], "Sb108": [11.05, 9.73, -0.06]}}, {"charge": "0", "unpaired_electrons": 1, "carriers": "on or beside the defect", "formation_energy_in_r2scan_ev": 6.18, "bonds_of_the_added_Sb": "O at 1.88, O at 1.91, O at 2.00, O at 2.05 Å", "atoms_with_most_spin": [{"atom": "Sb108", "spin": 0.41}, {"atom": "O54", "spin": 0.21, "from_the_added_atom_angstrom": 2.0, "bonds": "Si at 1.60, Sb at 2.00 Å"}, {"atom": "O18", "spin": 0.18, "from_the_added_atom_angstrom": 2.1, "bonds": "Sb at 2.05, Zr at 2.10, Zr at 2.25 Å"}], "unpaired_electrons_tried_in_either_method": [1], "starts": {"HSE06": 1, "r²SCAN": 16}, "largest_force_ev_per_angstrom": 0.048, "relaxed_positions_of_atoms_that_moved_over_0.15_angstrom": {"O2": [3.24, 10.61, 7.87], "O3": [6.77, 8.68, 2.58], "O4": [7.86, 3.1, 1.91], "O7": [11.59, 4.46, 10.0], "O10": [9.88, 5.96, 0.42], "O11": [6.39, 9.47, 11.09], "O13": [2.98, 0.08, 2.19], "O14": [5.54, 0.93, 7.3], "O17": [-0.46, 8.45, 0.06], "O18": [8.82, 9.89, 0.2], "O21": [6.94, 4.03, 7.06], "O22": [9.36, 7.57, 2.48], "O26": [10.18, 9.24, 6.88], "O28": [7.59, 6.35, 7.93], "O29": [9.44, 4.95, 2.95], "O31": [6.15, 8.6, 8.61], "O37": [10.87, 10.19, 9.16], "O44": [7.76, 1.32, 10.99], "O45": [5.07, 11.15, 9.63], "O46": [0.64, 0.96, 3.02], "O48": [3.64, 9.06, 0.64], "O51": [8.48, 11.04, 8.46], "O52": [10.41, 7.45, 4.79], "O54": [0.85, 10.83, 0.64], "O55": [6.79, 4.51, 9.69], "O58": [9.14, 4.21, 8.52], "O59": [11.37, 9.71, 3.39], "O60": [10.2, 2.31, 6.69], "O61": [8.72, 8.61, 8.91], "O62": [8.22, 0.55, 2.37], "O63": [7.4, 7.07, 10.39], "O65": [3.52, 7.75, 8.79], "O66": [4.84, 6.95, 10.68], "Si73": [9.56, 9.83, 8.24], "Si74": [7.64, 4.74, 8.33], "Si77": [2.35, 7.5, 7.66], "Si80": [1.55, 0.62, 1.66], "Si85": [7.43, 7.65, 8.85], "Si86": [9.01, 7.91, 4.12], "Si87": [8.48, 1.72, 1.28], "Zr91": [7.28, 10.98, 10.03], "Zr96": [4.66, 9.0, 9.97], "Zr97": [7.78, 8.22, 0.93], "Sb108": [10.86, 10.05, -0.02]}}, {"charge": "−1", "unpaired_electrons": 0, "carriers": "on or beside the defect", "lowest_of_the_charges_tried_at_fermi_levels": "above 2.68 eV", "formation_energy_in_r2scan_ev": 7.51, "correction_included_in_hse06_ev": -0.1, "bonds_of_the_added_Sb": "O at 1.91, O at 1.94, O at 2.06 Å", "unpaired_electrons_tried_in_either_method": [0, 2], "starts": {"HSE06": 1, "r²SCAN": 19}, "largest_force_ev_per_angstrom": 0.028, "relaxed_positions_of_atoms_that_moved_over_0.15_angstrom": {"O2": [3.47, 10.43, 7.97], "O7": [11.52, 4.41, 10.08], "O9": [10.49, 0.58, 5.19], "O10": [9.82, 6.08, 0.32], "O11": [6.4, 9.41, 10.99], "O12": [1.83, 3.24, 7.02], "O13": [2.93, 0.01, 2.36], "O16": [4.54, 2.62, 1.91], "O17": [-0.46, 8.45, -0.34], "O18": [8.89, 9.91, 0.1], "O20": [-0.08, 4.9, 6.94], "O21": [7.11, 3.97, 6.98], "O22": [9.35, 7.59, 2.36], "O25": [3.0, 4.32, 8.99], "O26": [9.74, 9.31, 6.66], "O28": [7.47, 6.32, 7.84], "O31": [6.0, 8.5, 8.51], "O32": [1.05, 1.54, 1.31], "O33": [4.38, 3.52, 6.87], "O35": [7.7, 7.22, 4.52], "O36": [1.36, 6.66, 8.89], "O37": [10.66, 10.21, 8.87], "O40": [2.43, 9.15, 4.05], "O43": [1.1, 11.43, 6.14], "O45": [5.14, 11.18, 9.69], "O46": [0.7, 0.81, 3.62], "O47": [11.34, 1.96, 9.52], "O48": [3.64, 9.15, 0.59], "O51": [8.22, 11.04, 8.38], "O52": [10.36, 7.37, 4.64], "O54": [0.52, 9.99, 2.1], "O55": [6.62, 4.51, 9.6], "O58": [9.09, 4.36, 8.73], "O59": [11.66, 9.55, 4.83], "O60": [9.87, 2.5, 6.77], "O61": [8.57, 8.58, 8.85], "O63": [7.32, 7.02, 10.31], "O65": [3.41, 7.69, 8.81], "O66": [4.75, 6.94, 10.68], "O67": [8.91, 9.54, 3.93], "O69": [10.66, 6.97, 8.13], "O71": [2.87, 2.29, 4.1], "Si73": [9.29, 9.84, 8.09], "Si74": [7.59, 4.75, 8.32], "Si76": [4.5, 0.46, 8.37], "Si77": [2.27, 7.44, 7.64], "Si80": [1.3, 0.19, 2.21], "Si83": [11.92, -0.15, 5.01], "Si85": [7.3, 7.61, 8.77], "Si86": [9.01, 7.95, 3.99], "Si87": [8.39, 1.79, 1.25], "Si89": [1.39, 4.68, 6.37], "Zr90": [2.53, 10.02, 6.13], "Zr91": [7.27, 11.0, 10.09], "Zr93": [0.5, 8.31, 3.47], "Zr94": [11.17, 7.92, 6.5], "Zr96": [4.6, 9.0, 9.89], "Zr97": [7.81, 8.19, 0.81], "Zr98": [10.76, 3.45, 8.26], "Zr106": [11.34, 6.51, 9.9], "Sb108": [10.9, 10.11, -0.3]}}]}